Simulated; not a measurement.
{"formula": "SrMg7Al5", "space_group": "Imm2", "property": "electric field gradients and quadrupole couplings", "method": {"name": "r²SCAN", "program": "dft", "known_error": "In our tests on 74 crystals, 83 quadrupole couplings of various elements lay typically 10% from the measured ones, and within 25% four times in five, though small ones can be far off."}, "notes": ["The gradients are for atoms at rest. Vzz is the tensor's principal value of largest size. A coupling is the size of eQVzz/h, for the isotope's tabulated quadrupole moment Q (Stone, IAEA, INDC(NDS)-0833, 2021). A site's number counts its element's sites in the structure's order."], "caution": "Some of these results are doubtful; see the notes after them.", "structure": {"cell": {"a": 5.61, "b": 9.908, "c": 9.991}, "sites": [["Sr", "2a", 0, 0, 0], ["Mg", "2a", 0, 0, 0.3475], ["Mg", "2a", 0, 0, 0.6423], ["Mg", "2b", 0, 0.5, 0.2715], ["Mg", "4d", 0, 0.2877, 0.4955], ["Mg", "4d", 0, 0.3526, 0.9929], ["Al", "2b", 0, 0.5, 0.7169], ["Al", "8e", 0.2498, 0.2545, 0.7448]], "relaxed_in": "r²SCAN", "starting_structure": "a calculated one from the Alexandria database"}, "values": {"sites": {"Sr": {"Vzz_1e21_V_per_m2": -1.49, "asymmetry": 0.03, "isotope": "87Sr", "quadrupole_coupling_size_MHz": 11.0, "highest_NQR_line_MHz": 1.83}, "Mg1": {"Vzz_1e21_V_per_m2": 0.44, "asymmetry": 0.89, "isotope": "25Mg", "quadrupole_coupling_size_MHz": 2.1, "highest_NQR_line_MHz": 0.566}, "Mg2": {"Vzz_1e21_V_per_m2": -0.18, "asymmetry": 0.7, "isotope": "25Mg", "quadrupole_coupling_size_MHz": 0.874, "highest_NQR_line_MHz": 0.243}, "Mg3": {"Vzz_1e21_V_per_m2": 0.68, "asymmetry": 0.35, "isotope": "25Mg", "quadrupole_coupling_size_MHz": 3.25, "highest_NQR_line_MHz": 0.953}, "Mg4": {"Vzz_1e21_V_per_m2": 0.75, "asymmetry": 0.29, "isotope": "25Mg", "quadrupole_coupling_size_MHz": 3.59, "highest_NQR_line_MHz": 1.06}, "Mg5": {"Vzz_1e21_V_per_m2": 0.31, "asymmetry": 0.64, "isotope": "25Mg", "quadrupole_coupling_size_MHz": 1.47, "highest_NQR_line_MHz": 0.413}, "Al1": {"Vzz_1e21_V_per_m2": -0.54, "asymmetry": 0.72, "Vzz_axis": "along a", "isotope": "27Al", "quadrupole_coupling_size_MHz": 1.91, "highest_NQR_line_MHz": 0.528}, "Al2": {"Vzz_1e21_V_per_m2": -0.39, "asymmetry": 0.2, "Vzz_axis": "at 54° to its shortest bond (to Al)", "isotope": "27Al", "quadrupole_coupling_size_MHz": 1.4, "highest_NQR_line_MHz": 0.416}}}, "ground_state": {"method": "r²SCAN", "program": "dft", "energy_above_hull_meV_per_atom": 21, "magnetic_order": "none"}, "notes_on_the_results": {"notes": ["At Al1, a coarser mesh of k-points changes the gradient by 8%.", "At Al2, a coarser mesh of k-points changes the gradient by 21%.", "By Löwdin's projections, Al1's p orbital along the axis of Vzz holds 0.90 electrons, and the two across it 0.90 each on average; Al2's p orbital along the axis of Vzz holds 0.99 electrons, and the two across it 0.99 each on average. These counts move charge from anions to cations, so they compare only between sites with like neighbours, and to about 0.03 electron. In our tests an imbalance of under 0.2 electron followed the gradient poorly.", "At Sr, Mg1, Mg2, Mg3, Mg4 and Mg5, a coarser mesh of k-points may change the gradient by up to a quarter, or by 0.04 × 10²¹ V/m² where it is small.", "Where the asymmetry is near 1, Vzz's sign and axis say little."]}, "run_times": {"this_property": ["r²SCAN single point with electric field gradients, 2 runs (13 atoms): 10 s (320 k-points) and 17 s (768 k-points) on 16 vCPUs (AMD EPYC).", "r²SCAN single point (13 atoms, 320 k-points): 14 s on 16 vCPUs (AMD EPYC).", "Together these used 11 vCPU-minutes."]}}